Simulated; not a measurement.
{"formula": "CeAuSn", "space_group": "P6_3/mmc", "property": "magnetic moments under pressure", "method": {"name": "r²SCAN, from cells of slightly less and more volume with the shape and atoms relaxed, at 0 K", "program": "dft", "known_error": "In our tests of r²SCAN on three strongly magnetic metals, the net moment's fall with pressure was within 12% of the measured one in two of them, but three times too small in YFe₂, and in 29 crystals whose d ln m/d ln V was 1 or more, another meta-GGA found no magnetic order in half, and typically differed by a factor of two in the rest."}, "notes": ["The values leave out spin–orbit coupling.", "The remaining notes are on the crystal's structure and ground state.", "A real form can lie above another if it is made at high pressure or temperature. DFT can also misrank two forms, as r²SCAN puts rutile above anatase, and hcp Co above bcc.", "r²SCAN leaves the 4f electron of trivalent Ce at the Fermi level, which can make an insulator a metal. A partly filled 4f shell has several states in r²SCAN, and a calculation can end in one that is up to 0.1 eV per atom above the lowest.", "r²SCAN can give a metal moments that are too large, or that the real one lacks, and can choose the wrong order."], "caution": "Some of these results are doubtful; see the notes after them.", "values": {"log_moment_slope_with_log_volume": null, "hydrostatic_bulk_modulus_GPa": null}, "structure": {"cell": {"a": 4.71, "c": 8.118}, "sites": [["Ce", "2a", 0, 0, 0], ["Au", "2c", "1/3", "2/3", 0.25], ["Sn", "2d", "1/3", "2/3", 0.75]], "relaxed_in": "r²SCAN", "starting_structure": "a calculated one from the Materials Project"}, "ground_state": {"method": "r²SCAN", "program": "dft", "energy_above_hull_meV_per_atom": 35, "magnetic_order": "antiferromagnetic", "kind_of_order_is_decided_in_this_method": false}, "notes_on_the_results": {"notes": ["Under pressure the cell's shape doesn't follow smoothly, so the numbers that follow may be far off, and don't count as results. With 2% less and more volume (steps of 0.02 in ln V), and the shape and atoms relaxed, in the same magnetic order, the pressure changes by +1.28 and −0.83 GPa, which is a bulk modulus of 52.7 GPa. Each 1% of volume changes a by 0.11% and c by 0.77%. The integral of the spin density's size, which is 0.41 μB per atom, changes by +0.96% when squeezed and by −2.69% when stretched. Those make no single slope, as where the spin state changes. The squeezed side alone gives a d ln m/d ln V of −0.48 and the stretched side −1.34, and neither counts as a result.", "Its elastic constants didn't settle whether the structure is mechanically stable, and these results are for it with its symmetry kept.", "The remaining notes are on the crystal's structure and ground state.", "The crystal lies 35 meV per atom above another structure of this formula, one built by analogy with a form of SmAuSn, in space group F-43m.", "The magnetic order is undecided, since the lowest states are too close to rank with confidence.", "Spin–orbit coupling takes the ground state's density of states at the Fermi level from 0.24 to 0.30 per eV per atom."]}, "run_times": {"this_property": ["r²SCAN relaxation in a fixed cell, 8 runs (12 atoms, 300 k-points, spin-polarised): from 3.2 min (1 step) to 21 min (4 steps) on 16 vCPUs, summing to 72 min.", "r²SCAN relaxation in a fixed cell, with its SCF unconverged, 3 runs (12 atoms, 300 k-points, spin-polarised): 3.5 to 4.5 min each on 16 vCPUs (AMD EPYC), summing to 12 min.", "Together these used 22 vCPU-hours."]}}